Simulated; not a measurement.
{"formula": "ZrNbB3", "space_group": "Cmcm", "property": "orbital make-up of the electronic states", "method": {"name": "r²SCAN, with Löwdin's projections of the states", "program": "our DFT code", "known_error": "In our tests on 61 crystals, our DFT code and VASP agreed within 0.05 eV on a centre and 1 point on a share nine times in ten, but another choice of orbitals often changes a share by 10 to 60% of itself, and typically moves a centre by 0.1 eV, or by 0.3 for an early metal's d and 0.7 for a metal's p."}, "notes": ["Our DFT code projects the states on free atoms' orbitals, made orthogonal by Löwdin's method, and our own script averages over energy, so counts and shares are approximate.", "A shell's centre is the mean energy of the middle 80% of its filled states, over all its element's atoms, and its marks are the means around their 10% and 90% points. Its count includes its share of the bonds, so a formally empty shell has one too.", "Energies are from the Fermi level, and states are counted down to −17 eV. A shell may have gaps between its marks, so its centre is a mean and needn't be a level. Weight in a distant band can pull a mark far out, and the centre too.", "Densities of states are of both spins, and are converged to about 5%, except beside narrow peaks and in dips. Those at the Fermi level are averaged over about 0.1 eV, so beside a steep edge they take in its tail.", "The rest of the states lies in shells that aren't named, such as most elements' outer s, or in no orbital, as between the atoms. Most metals' empty p shells aren't projected on, so their neighbours' counts and shares take in part of that weight."], "structure": {"cell": {"a": 3.43, "b": 19.72, "c": 3.172}, "sites": [["Zr", "4c", 0, 0.0702, 0.25], ["Nb", "4c", 0, 0.7957, 0.25], ["B", "4c", 0, 0.3829, 0.25], ["B", "4c", 0, 0.4766, 0.25], ["B", "4c", 0, 0.6663, 0.25]], "relaxed_in": "r²SCAN", "starting_structure": "a calculated one, made by putting other elements into a structure from the Materials Project or the Crystallography Open Database and relaxing it with the learned potential PET-OMat"}, "values": {"filled_shells": {"Zr 4d": {"electrons_per_atom": 3.0, "centre_eV": -3.75, "lower_mark_eV": -9.3, "upper_mark_eV": -1.2}, "Nb 4d": {"electrons_per_atom": 4.1, "centre_eV": -2.97, "lower_mark_eV": -6.8, "upper_mark_eV": -0.9}, "B 2p": {"electrons_per_atom": 2.5, "centre_eV": -4.55, "lower_mark_eV": -8.9, "upper_mark_eV": -2.2}}, "states_at_the_fermi_level_per_eV_per_atom": 0.15, "mean_states_per_eV_per_atom_in_ranges_from_the_fermi_level": {"−1.5 to 0 eV": 0.19, "−0.3 to 0 eV": 0.13, "0 to 0.3 eV": 0.15, "0 to 1.5 eV": 0.25}, "shares_at_the_fermi_level_percent": {"Nb 4d": 51, "Zr 4d": 27, "B 2p": 19, "the rest": 3}, "states_at_the_fermi_level_per_eV_per_atom_of_its_element": {"Zr 4d": 0.21, "Nb 4d": 0.39, "B 2p": 0.047}}, "ground_state": {"method": "r²SCAN", "program": "our DFT code", "energy_above_hull_meV_per_atom": 25, "magnetic_order": "none"}, "notes_on_the_results": {"notes": ["Within 1.5 eV of the Fermi level the density of states, per eV and atom and averaged over about 0.1 eV, is highest (0.35) at the upper end of that range. Within 1.5 eV of the Fermi level it is lowest (0.12) at −0.30 eV."]}, "run_times": {"this_property": ["Our DFT code, r²SCAN single point with density of states (10 atoms, 11×11×11 k-mesh, 7,581-point k-mesh for the density of states): 30 s on 16 vCPUs (AMD EPYC)."]}}